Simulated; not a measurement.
{"property": "core-level binding energies and their shifts (XPS)", "surface": "hydroxylated monoclinic HfO₂(-111), with 2.3 terminal OH and 2.3 bridging OH per nm²", "species": "What this step leaves on the surface.", "step": "Surface group's replacement, on hydroxylated monoclinic HfO₂(-111), with 2.3 terminal OH and 2.3 bridging OH per nm²: aniline replaces a surface OH with NHPh, releasing H₂O", "equation": "OH* + aniline → NHPh* + H₂O", "notation": "A star marks what is bound to the surface.", "molecules": ["aniline", "H₂O, water"], "structure_from": "r²SCAN+rVV10 in our DFT code relaxed it, after a search with a learned potential. In that functional the step's energy is +0.13 eV, where a negative one is downhill. That doesn't show that the step occurs, and the product may have lower forms.", "series": ["Core levels after a step on several surfaces: aniline replaces a surface OH with NHPh, releasing H₂O, changing the surface", "Core levels after a step on hydroxylated monoclinic HfO₂(-111), with 2.3 terminal OH and 2.3 bridging OH per nm²: HY replaces a surface OH with Y, releasing H₂O, changing the molecule HY"], "slab": "The slab was cut from the bulk crystal, with 3 trilayers, of which the lowest is held. Water was split on it, at places that were sought with the learned potential PET-MAD and ranked in r²SCAN+rVV10. Its back has the same ending, which is held too. Here its cell has 77 O, 36 Hf, 17 H, N and 6 C in all, on 1.31 nm², which makes 0.76 of the added species per nm². A terminal OH can lean over to bridge two Hf at almost no change of energy, so an adsorbate can move it. On the like face of ZrO₂ every OH is bridging.", "definition": "A binding energy is the energy that takes one electron out of that atom's core shell, with the other electrons relaxed and the nuclei held, as in the main line of an X-ray photoelectron spectrum (XPS). It counts from the clean face's vacuum level, with the substrate's own lines held where they are on the clean face, as spectra are aligned in practice. A measured spectrum counts from the sample's Fermi level, and so lies several eV lower, so it's the distances between the lines here, the substrate's included, that compare with one. A shift is this line less the other, so that a positive one is a higher binding energy. Its initial-state part is the change in the depth of the shell's Kohn–Sham level without a hole, and its final-state part is the rest, which is negative where the hole is better screened. Satellites, multiplets and vibrations are left out.", "method": "Plane-wave PAW DFT in VASP 6.6.1, in r²SCAN, HSE06 and PBEsol, all on that one structure, with a cutoff of 450 eV, real-space projectors, Gaussian smearing of 0.05 eV, the Γ point, and the Coulomb kernel cut off across the vacuum. The PAW files are O, Hf_sv_GW, H, N_GW and C. Each energy is the difference of two self-consistent total energies, with and without the hole (ΔSCF). The hole is spherical and has no spin, and the rest of the core is frozen. The runs have no spin. The electron leaves the slab. Our own classical correction turns the thin slab, with a hole in every cell, into a thick solid with one hole. It treats the hole as a charge in a layered dielectric (after Komsa and Pasquarello, Phys. Rev. Lett. 110, 095505, 2013), whose permittivity is the slab's own answer to a field in r²SCAN. With a hole the bands' fillings are held, with few or no empty bands, so VASP's warnings of too few bands and of their order are expected. The energy is minimised until a step gains under 3 meV, or for at most 16 steps (twice, if those still gain over 30), in PBEsol from the ground state's orbitals, and then in each other functional from the last one's. That aims at the state which grows out of the ground state, though where the hole pulls an empty level down, electrons can drift into it. Charges are Bader's, from critic2, and count the hole's own. They're only a rough guide to a shift, since a hole makes its atom's basin swell, and the border between two atoms of one element moves easily. So a species' gain of Bader electrons overstates what the hole draws from the slab, most of all where its atom is bonded to the surface. A bond here is a distance within about 0.4 Å of the sum of two covalent radii.", "scale": "The calculation gives only differences, so each functional is made to match one measured line of each element, which no shift depends on: N 1s at 405.52 eV in NH3 gas (as given by Jana and Herbert, 2023); C 1s at 290.84 eV in CH4 gas (as given by Wang and Chong, 2025); Hf 4f7/2 at 14.2 eV from the Fermi level in hafnium (as given by the X-Ray Data Booklet), with HSE06 made to match r²SCAN on HfCl4 gas instead; O 1s at 539.9 eV in H2O gas (as given by Ozaki et al., 2016). ", "known_errors": "Our lab check was on OH, water and small molecules on oxides, half of them on TiO₂. r²SCAN missed 14 measured shifts between two lines of one element in one sample by 0.30 eV on average, or 11% of their mean size (HSE06 by 0.31 eV and PBEsol by 0.29 eV), and by 1.1 at most, and had the right sign in 14 of the 14 of 0.2 eV or more. It missed 4 distances between lines of unlike elements by 0.34 eV on average, or 0.16% (HSE06 by 0.26 eV and PBEsol by 0.53 eV), and by 0.5 at most. That met our own marks. It had no case like this one, with such a species on this sort of substrate, so these values' errors may be larger. A transition metal's own line in a compound is less sure: r²SCAN missed 6 measured shifts of Ti, Cr, Fe and Co between gases by 0.45 eV on average, or 18% (HSE06 by 0.30 eV). The scale of Hf is set in a metallic crystal, and carries over to other materials less well. On such scales r²SCAN's binding energies of gases were off from measurements by -0.1 to +0.1 eV for Sn, -1.2 to -0.3 eV for Ti, -1.1 to -0.3 eV for Cr, +0.3 to +0.4 eV for Fe and +0.2 to +0.9 eV for Co (at most 0.3%), and no other element was tested. A distance between such a line and another element's has that error too, and shifts between like compounds should be surer. On the molecules by which we chose the PAW files, r²SCAN's shifts differed on average from those of all-electron PySCF, whose whole core relaxes, by 0.04 eV for N (1%; 8 molecules; 0.02 eV in the final-state part alone), 0.05 eV for C (1%; 10 molecules; 0.03 eV in the final-state part alone), 0.04 eV for Hf (2%; 3 molecules; 0.25 eV in the final-state part alone) and 0.03 eV for O (2%; 8 molecules; 0.05 eV in the final-state part alone). In tests on a few insulators and semiconductors, a line moved by 0.03 eV on average and 0.16 at most with the holes twice as far apart, at the same coverage (21 holes, in PBEsol); by 0.03 eV on average and 0.10 at most with a thicker slab (9 holes, in PBEsol); by 0.01 eV on average and 0.08 at most with a finer k-mesh (15 holes, in PBEsol); by 0.03 eV on average and 0.13 at most with a cutoff of 600 eV and exact projectors (9 holes, in r²SCAN). Between our thin slabs of one compound, the distance of the substrate's own lines from each other varies by up to about 0.4 eV (0.7 in SrTiO₃). No shift of a surface species from a free molecule was checked against measurements, and such a one also has the error of the face's vacuum level. The lines are for this coverage, and include the field of the species in the other cells. In three PBEsol tests outside metals, a quarter of the coverage moved a line by 0.14 to 0.37 eV, or 14 to 27% of the species' change to the vacuum level. A line also depends on its structure: bonds 0.02 Å shorter moved one molecule's Hf 4f by 0.22 eV.", "substrate": {"about": "Its own lines are of a hole on one atom near the clean slab's middle, which is only 5 Å under its outermost atoms, moved by their initial-state shifts to the mean of that element's atoms there.", "binding_energy_eV": {"Hf 4f7/2": {"r²SCAN": 21.33, "HSE06": 21.31, "PBEsol": 20.97}, "O 1s": {"r²SCAN": 535.2, "HSE06": 535.2, "PBEsol": 535.35}}, "standard_deviation_of_those_atoms'_levels_in_r²SCAN_eV": {"Hf": 0.05, "O": 0.21}, "electronic_permittivity_in_the_slab's_middle_in_r²SCAN": 4.5, "change_of_the_vacuum_level_from_the_clean_face's_in_r²SCAN_eV": -0.2}, "lines": [{"line": "N 1s", "atom": "N1", "which_is": "N in C6H6N, bonded to H and C, and to Hf of the surface", "atoms_like_it_with_itself": 1, "bond_lengths_ang": {"H": [1.01], "C": [1.39], "surface Hf": [2.14]}, "hydrogen_bonds": ["accepted from O, 2.30 Å from the H"], "height_over_the_clean_face's_outermost_heavy_atom_ang": 0.2, "binding_energy_eV": {"r²SCAN": 402.5, "HSE06": 402.49, "PBEsol": 402.6}, "shifts": [{"from": "free aniline's N bonded to 2 H and C", "eV": {"r²SCAN": -2.78, "HSE06": -2.79, "PBEsol": -2.71}, "initial-state_part_in_r²SCAN_eV": -0.68, "final-state_part_in_r²SCAN_eV": -2.1}], "in_r²SCAN": {"bader_charge_without_and_with_the_hole_e": [-1.4, -1.26], "species'_gain_of_bader_electrons_with_the_hole": 0.27, "correction_for_the_hole's_images_already_included_eV": 2.59}}, {"line": "C 1s", "atom": "C2", "which_is": "C in C6H6N, bonded to N and 2 C", "atoms_like_it_with_itself": 1, "bond_lengths_ang": {"N": [1.39], "C": [1.41, 1.41]}, "height_over_the_clean_face's_outermost_heavy_atom_ang": 0.9, "binding_energy_eV": {"r²SCAN": 290.44, "HSE06": 290.54, "PBEsol": 290.47}, "shifts": [{"from": "free aniline's C bonded to N and 2 C", "eV": {"r²SCAN": -0.9, "HSE06": -0.87, "PBEsol": -0.93}, "initial-state_part_in_r²SCAN_eV": 0.47, "final-state_part_in_r²SCAN_eV": -1.37}], "in_r²SCAN": {"bader_charge_without_and_with_the_hole_e": [0.44, -0.82], "species'_gain_of_bader_electrons_with_the_hole": 0.19, "correction_for_the_hole's_images_already_included_eV": 2.72}}, {"line": "C 1s", "atom": "C3", "which_is": "C in C6H6N, bonded to H and 2 C", "atoms_like_it_with_itself": 5, "bond_lengths_ang": {"H": [1.09], "C": [1.39, 1.41]}, "height_over_the_clean_face's_outermost_heavy_atom_ang": 1.7, "binding_energy_eV": {"r²SCAN": 289.23, "HSE06": 289.29, "PBEsol": 289.29}, "shifts": [{"from": "free aniline's C bonded to H and 2 C (the mean of 2 such atoms, at 289.86 eV in r²SCAN)", "eV": {"r²SCAN": -0.63, "HSE06": -0.63, "PBEsol": -0.66}, "initial-state_part_in_r²SCAN_eV": 0.61, "final-state_part_in_r²SCAN_eV": -1.24}], "in_r²SCAN": {"bader_charge_without_and_with_the_hole_e": [-0.11, -1.25], "species'_gain_of_bader_electrons_with_the_hole": 0.17, "range_of_the_like_atoms'_initial-state_shifts_from_this_one_eV": [-0.15, 0.25], "correction_for_the_hole's_images_already_included_eV": 2.76}}, {"line": "Hf 4f7/2", "atom": "Hf4", "which_is": "surface Hf bonded to 6 O, and to N of the species", "atoms_like_it_with_itself": 1, "bond_lengths_ang": {"O": [2.07, 2.13, 2.15, 2.17, 2.18, 2.32], "species N": [2.14]}, "height_over_the_clean_face's_outermost_heavy_atom_ang": -1.9, "binding_energy_eV": {"r²SCAN": 21.02, "HSE06": 21.0, "PBEsol": 20.67}, "shifts": [{"from": "the substrate's own line", "eV": {"r²SCAN": -0.31, "HSE06": -0.31, "PBEsol": -0.3}, "initial-state_part_in_r²SCAN_eV": -0.28, "final-state_part_in_r²SCAN_eV": -0.03}], "in_r²SCAN": {"bader_charge_without_and_with_the_hole_e": [2.61, 2.71], "correction_for_the_hole's_images_already_included_eV": 2.39}}], "agreement_of_the_functionals": {"shifts_whose_sign_they_agree_on": 4, "shifts_whose_sign_they_disagree_on": 0, "their_mean_span": "0.05 eV, or 4% of the shifts' mean size"}, "clean_face's_top_atoms'_binding_energies_in_r²SCAN_eV": ["Hf bonded to 7 O, 1.9 Å deep: 21.28", "Hf bonded to 7 O, 2.2 Å deep: 21.59", "Hf bonded to 6 O, 1.9 Å deep: 21.52"], "structure": {"about": "In Å, with z along the outward normal. The atoms with lines are numbered, and the rest of the species and the slab's nearest atoms follow.", "cell_ang": [[11.87, 0.0, 0.0], [-4.945, 11.033, 0.0], [0.0, 0.0, 24.0]], "atoms": ["N1 0.00 0.00 0.00", "C2 -1.16 0.21 0.75", "C3 -1.73 -0.78 1.57", "Hf4 0.23 0.14 -2.12", "C -2.92 -0.57 2.24", "C -3.58 0.66 2.16", "C -3.00 1.67 1.41", "C -1.82 1.45 0.69", "H 0.71 -0.49 0.52", "H -1.22 -1.74 1.66", "H -3.33 -1.36 2.85", "H -4.50 0.82 2.70", "H -3.42 2.67 1.41", "H -1.34 2.29 0.20", "H -4.90 3.09 0.34", "O -1.76 -0.43 -2.09", "O 0.64 -1.84 -2.81", "O -0.88 1.98 -2.08", "H -0.82 -2.11 -0.42", "O 2.27 -0.28 -1.52", "O 1.46 1.71 -3.00", "O -0.14 0.13 -4.41", "O -0.70 4.54 -0.81", "O -1.34 -2.83 -0.81", "O -5.70 3.19 -0.19", "O -3.32 3.44 -1.51", "Hf -2.89 1.38 -2.04", "H -0.18 5.28 -0.40", "Hf 3.24 1.65 -1.86", "Hf 0.37 3.55 -2.43", "Hf 0.98 -1.70 -4.92", "Hf 2.72 -2.29 -2.10", "O -4.13 -0.19 -1.35", "Hf 1.13 1.67 -5.16"]}, "run_times": ["the ground state of a slab in VASP, in PBEsol and then r²SCAN and then HSE06, with its answer to a field (137 atoms): 3,060 s on 16 vCPUs (Intel Xeon).", "a core hole of a slab in VASP, in PBEsol and then r²SCAN and then HSE06, 4 runs (137 atoms): 1,994 to 3,391 s each on 16 vCPUs (AMD EPYC, Intel Xeon)."]}